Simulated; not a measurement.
{"formula": "Nb3PTe3", "space_group": "P6_3/m", "property": "band gap", "method": {"name": "HSE06, without phonons or spin–orbit coupling, but for the values that name the coupling", "program": "dft", "known_error": "In our tests HSE06 closed several narrow gaps, of up to 0.3 eV, and an optical one of 0.75 eV. A zero can also be false where the real crystal has a lower symmetry."}, "notes": ["The calculation keeps the crystal's symmetry, so it could miss a gap that needs orbitals or charges to order, or atoms to pair."], "structure": {"cell": {"a": 10.415, "c": 3.543}, "sites": [["Nb", "6h", 0.5111, 0.137, 0.25], ["P", "2c", "1/3", "2/3", 0.25], ["Te", "6h", 0.3288, 0.2825, 0.25]], "relaxed_in": "r²SCAN", "starting_structure": "a guess, made by putting other elements into another crystal's structure, and relaxing or resizing it with learned potentials"}, "values": {"band_gap_eV": 0.0, "band_gap_with_spin_orbit_eV": 0.0}, "ground_state": {"method": "r²SCAN", "program": "dft", "energy_above_hull_meV_per_atom": 43, "band_gap_eV": 0.0, "band_gap_with_spin_orbit_eV": 0.0, "magnetic_order": "none"}, "notes_on_the_results": {"notes": ["When HSE06 is made self-consistent with spin–orbit coupling, there is still no gap."]}, "run_times": {"this_property": ["HSE06 single point with band energies (14 atoms, 72 k-points, bands at 6 k-points): 66 s on 16 vCPUs (AMD EPYC).", "HSE06 single point (14 atoms, 72 k-points): 21 s on 16 vCPUs (AMD EPYC).", "r²SCAN+SOC single point with band energies (14 atoms, 160 k-points, with a search for the band edges over many further k-points): 33 s on 16 vCPUs (Intel Xeon).", "HSE06+SOC single point with band energies (14 atoms, 72 k-points, bands at 2 k-points): 9.2 min on 16 vCPUs (AMD EPYC).", "Together these used 3.0 vCPU-hours."]}}